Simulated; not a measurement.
{"formula": "MnCo5Al4", "space_group": "P4/mmm", "property": "magnetocrystalline anisotropy and orbital moments", "method": {"name": "r²SCAN with spin–orbit coupling, in the projected form, by second variation, summed by tetrahedra", "program": "dft", "known_error": "On 20 ferromagnetic metals in our tests, given their measured structures and orders, it had the measured easy direction for 16 and the anisotropy constant within a factor of two for 10, but another order can reverse its sign. r²SCAN has no unique form for spins that can tilt. On 60 random magnets with small cells, in the DFT code but with smearing, older PAW data and coarser k-meshes, the spin–orbit part in its multicollinear form, which we trust less, differed from the projected form's by a median of 21%, and had the other sign for 6. In the projected form, second variation came within 10% of self-consistent runs for 56 of the 58 of those that had both."}, "notes": ["The anisotropy is for 0 K, and includes the dipolar energy. We haven't tested the orbital moments against measurements.", "An element's sites are numbered as they come in the structure.", "The remaining notes are on the crystal's structure and ground state.", "r²SCAN puts the magnetic metals Cr, Fe and Co too low in energy beside many of their compounds, so one that has been made can seem unstable, most of all where that element is among its competing phases.", "r²SCAN can give a metal moments that are too large, or that the real one lacks, and can choose the wrong order."], "caution": "The crystal's structure or ground state is in some doubt; see the notes after the results.", "values": {"anisotropy_constant_MJ_per_m3": -0.13, "anisotropy_energy_meV_per_magnetic_atom": -0.031, "easy_plane_at_right_angles_to": "c", "direction_is_clear_of_the_k_point_error": true, "field_that_turns_it_out_of_the_plane_T": 0.68, "spin_magnetisation_T": 0.49, "orbital_moments_μB": {"spins along c": {"Mn": 0.013, "Co1": 0.007, "Co2": 0.026, "Co3": 0.006}, "spins along a": {"Mn": 0.013, "Co1": 0.008, "Co2": 0.03, "Co3": 0.012}}}, "structure": {"cell": {"a": 2.844, "c": 14.126}, "sites": [["Mn", "1a", 0, 0, 0], ["Co", "1d", 0.5, 0.5, 0.5], ["Co", "2h", 0.5, 0.5, 0.1012], ["Co", "2h", 0.5, 0.5, 0.3014], ["Al", "2g", 0, 0, 0.1986], ["Al", "2g", 0, 0, 0.4001]], "relaxed_in": "r²SCAN", "starting_structure": "a calculated one from the Alexandria database"}, "ground_state": {"method": "r²SCAN", "program": "dft", "energy_above_hull_meV_per_atom": 16, "magnetic_order": "ferrimagnetic", "kind_of_order_is_decided_in_this_method": false}, "notes_on_the_results": {"notes": ["Spin–orbit coupling is added to the collinear state by second variation. In r²SCAN the spin moments within atomic spheres are Mn 3.17, Co1 0.34, Co2 1.12, Co3 −0.29, Al1 −0.04 μB. The magnetic atoms are taken to be those of Mn and Co2.", "The spins lie in the plane at right angles to c. Along c they cost 0.0314 meV per magnetic atom more, so K = −0.132 MJ/m³, to within about 0.019 from the k-points and how they are summed.", "In meV per magnetic atom, the energy along a less that along c is made of +0.034 from spin–orbit coupling in second variation with smearing, +0.004 from removing the smearing and −0.069 from the dipolar fields between the atoms (without a sample's shape). Half the change in each element's spin–orbit energy is Mn +0.004, Co +0.028, Al +0.002. That splits what two elements cause together equally between them, and would add up to the first part if second order were exact.", "Orbital moments are means over a site's atoms, projected on orthogonalised (Löwdin) atomic orbitals, in second variation, and positive where parallel to the atom's spin.", "As a magnet it has no easy axis, and so no magnetic hardness.", "The dipolar part is summed over the spin density of the run without spin–orbit coupling. It leaves out each atom's field on itself, taking an atom to be all the points that lie nearest to it.", "In its projected form, r²SCAN sees the spin density only along the direction that is being tested, so a tilt of the spins away from that direction has no exchange field.", "The finest k-mesh has 4,056 points. The directions' energies are summed on it by tetrahedra, which have no smearing but converge more slowly with the k-mesh. The density, the spin and orbital moments and the elements' shares have a Gaussian smearing of 0.1 eV. The PAW data and the cutoff, of 561 eV, are the defaults of the DFT code.", "The remaining notes are on the crystal's structure and ground state.", "The magnetic order is undecided, since the lowest states are too close to rank with confidence."]}, "run_times": {"this_property": ["r²SCAN single point (10 atoms, 507 k-points, spin-polarised): 50 s on 4 vCPUs (Intel Xeon).", "NumPy and SciPy, dipolar sum over the spin density: 9 s on 4 vCPUs (Intel Xeon).", "r²SCAN single point with force-theorem magnetic anisotropy, continued from the converged state (10 atoms, 507 k-points, 4,056-point k-mesh for the non-self-consistent bands, spin-polarised): 7.2 min on 4 vCPUs (Intel Xeon).", "Together these used 33 vCPU-minutes."]}}